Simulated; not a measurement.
{"formula": "Ba2BrCl3", "space_group": "P-4m2", "property": "spin–orbit splittings at the band edges", "method": {"name": "r²SCAN with spin–orbit coupling", "program": "dft", "known_error": "In our tests on 11 semiconductors with no atom heavier than tellurium, r²SCAN's split-off energies were typically 5% under the measured ones (in Carrier and Wei, arXiv:cond-mat/0403409), while its gaps are usually too narrow, and its spin splittings have had only one test against measurement (Sakano et al., arXiv:1205.3005)."}, "notes": ["The bands, and so the gap, were made self-consistent with spin–orbit coupling, with no atom moved.", "The remaining notes are on the crystal's structure and ground state.", "The gap of a halide in r²SCAN+rVV10 is typically 25 to 35% too narrow, by our tests."], "caution": "Some of these results are doubtful; see the notes after them.", "values": {"r²SCAN_gap_without_the_coupling_eV": 5.68, "r²SCAN_gap_with_the_coupling_eV": 5.6, "valence_top_at": "M", "conduction_bottom_at": "M", "valence_spin_splitting_meV": 0, "valence_spin_splitting_coefficient_α_eV_Å": "under 0.05", "conduction_spin_splitting_meV": 0, "conduction_spin_splitting_coefficient_α_eV_Å": "under 0.05"}, "structure": {"cell": {"a": 5.224, "c": 7.391}, "sites": [["Ba", "2g", 0, 0.5, 0.2574], ["Br", "1a", 0, 0, 0], ["Cl", "1b", 0.5, 0.5, 0], ["Cl", "1c", 0.5, 0.5, 0.5], ["Cl", "1d", 0, 0, 0.5]], "relaxed_in": "r²SCAN+rVV10", "starting_structure": "a calculated one from the Open Quantum Materials Database"}, "ground_state": {"method": "r²SCAN+rVV10", "program": "dft", "energy_above_hull_meV_per_atom": 46, "magnetic_order": "none"}, "notes_on_the_results": {"notes": ["Without the coupling, the valence edge at M has three levels within 376 meV. With it, the second pair of levels there lies 93 meV lower than the first, and the third 480 meV lower. The closest fit to one threefold level has a split-off energy of 213 meV. That doesn't count as a value, since levels so far apart may be unrelated, and fit by chance.", "Without the coupling, the conduction edge isn't a threefold level that lies clear of the other bands, so it gets no split-off energy.", "Spins at the valence edge: the band's two branches lie within 1 meV of each other. Near M they have no splitting that is linear in k, or one with a coefficient under 0.05 eV Å. The fit gives about 0.011, which is too small to be resolved here.", "Spins at the conduction edge: the band's two branches lie within 1 meV of each other. Near M they have no splitting that is linear in k, or one with a coefficient under 0.05 eV Å. The fit gives about 0.015, which is too small to be resolved here."]}, "run_times": {"this_property": ["r²SCAN single point, 2 runs (6 atoms): 6 s (75 k-points) and 9 s (245 k-points) on 4 vCPUs (Intel Xeon).", "r²SCAN single point with band energies, 2 runs (6 atoms, 75 k-points): 5 s (bands at 6 k-points) and 11 s (bands at 40 k-points) on 4 vCPUs (Intel Xeon).", "r²SCAN+SOC single point with band energies (6 atoms, 75 k-points, with a search for the band edges over many further k-points): 18 s on 16 vCPUs (Intel Xeon).", "Together these used 6.9 vCPU-minutes."]}}